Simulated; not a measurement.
{"formula": "C10H8N2", "space_group": "P2_1/c", "property": "effective masses", "method": {"name": "r²SCAN+rVV10 without spin–orbit coupling or phonons, as the bare bands' conductivity masses, averaged over each edge's carriers at 300 K", "program": "The DFT code and BoltzTraP2 26.3.1"}, "notes": ["A carrier's mass is the harmonic mean over directions.", "The distance to the next band is the least at one k-point, among the states within 0.1 eV of the edge.", "The remaining notes are on the crystal's structure and ground state.", "In a crystal of molecules, the gap in r²SCAN+rVV10 was typically 35 to 45% narrower than by G₀W₀ in our tests."], "values": {"electron_mass_mₑ": 4.5, "electron_masses_by_direction_mₑ": {"at 16° from the normal to the bc plane": 2.6, "at 16° from c": 5.7, "along b": 8.5}, "electron_density_of_states_mass_mₑ": 4.6, "effective_density_of_conduction_states_at_300_K_per_cm3": 2.5e+20, "conduction_bottom_at": "Γ", "distance_to_the_next_conduction_band_eV": 0.0, "hole_mass_mₑ": 4.6, "hole_masses_by_direction_mₑ": {"at 3° from a": 1.9, "at 3° from the normal to the ab plane": 12, "along b": 19}, "hole_density_of_states_mass_mₑ": 5.3, "effective_density_of_valence_states_at_300_K_per_cm3": 3.1e+20, "valence_top_at": "Γ", "distance_to_the_next_valence_band_eV": 0.0}, "structure": {"cell": {"a": 3.834, "b": 9.19, "c": 11.444, "beta": 92.13}, "sites": [["C", "4e", 0.0138, 0.1488, 0.4646], ["C", "4e", 0.03, 0.1964, 0.9257], ["C", "4e", 0.1314, 0.6098, 0.9306], ["C", "4e", 0.1441, 0.0356, 0.3965], ["C", "4e", 0.4167, 0.104, 0.2043], ["H", "4e", 0.0864, 0.6836, 0.6623], ["H", "4e", 0.1061, 0.6259, 0.5146], ["H", "4e", 0.2411, 0.6933, 0.8761], ["H", "4e", 0.2998, 0.1586, 0.9224], ["N", "4e", 0.2928, 0.0701, 0.2923]], "relaxed_in": "r²SCAN+rVV10", "starting_structure": "a measured one from the Crystallography Open Database"}, "ground_state": {"method": "r²SCAN+rVV10", "program": "dft", "energy_above_hull_meV_per_atom": 323, "magnetic_order": "none"}, "notes_on_the_results": {"notes": ["The remaining notes are on the crystal's structure and ground state.", "Its volume ends 6% smaller than in the measured structure from which it began. The calculation leaves out thermal and zero-point expansion."], "on_the_method": {"known_error": "We have no test on crystals of molecules or on bands as narrow as its electrons' and holes', whose masses depend strongly on the functional, and whose real carriers often hop as small polarons."}}, "run_times": {"this_property": ["r²SCAN+rVV10 single point with band energies, 5 runs (40 atoms, 24 k-points): from 9 s (bands at 117 k-points) to 43 s (bands at 320 k-points) on 16 vCPUs, summing to 2.1 min.", "BoltzTraP2, band interpolation and Boltzmann transport (40 atoms, 4 bands, 358 irreducible k-points): 4 s on 4 vCPUs (AMD EPYC).", "Together these used 34 vCPU-minutes."]}}